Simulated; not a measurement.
{"formula": "Ba2Pt4Sn3Ge", "space_group": "P-4m2", "property": "plasma frequency and Fermi velocity", "method": {"name": "r²SCAN", "program": "The DFT code and BoltzTraP2 26.3.1", "known_error": "In our tests on 28 metals, its plasma frequencies missed the measured ones by 13% in the median and were mostly too high, most of all in the magnets Fe and FeSn, at 1.7 and 2.6 times the measured."}, "notes": ["BoltzTraP2 interpolated the bands from 228 irreducible k-points. The sums over the Fermi surface are at 300 K, without spin–orbit coupling. The plasma frequency is Drude's, unscreened. All electrons are taken to have one mean free path λ, which isn't calculated. Correlations that make electrons heavier are left out."], "values": {"plasma_frequency_eV": 4.17, "rms_fermi_velocity_1e5_m_per_s": 5.81, "resistivity_times_mean_free_path_1e-16_ohm_m2": 17.0, "lowest_plasma_frequency_eV": 2.32, "highest_plasma_frequency_eV": 4.83, "resistivity_times_mean_free_path_along_best_axis_1e-16_ohm_m2": 12.5, "resistivity_times_mean_free_path_along_worst_axis_1e-16_ohm_m2": 63.7}, "structure": {"cell": {"a": 4.718, "c": 10.574}, "sites": [["Ba", "2g", 0, 0.5, 0.2534], ["Pt", "1a", 0, 0, 0], ["Pt", "1b", 0.5, 0.5, 0], ["Pt", "2g", 0, 0.5, 0.6164], ["Sn", "1c", 0.5, 0.5, 0.5], ["Sn", "2g", 0, 0.5, 0.8765], ["Ge", "1d", 0, 0, 0.5]], "relaxed_in": "r²SCAN", "starting_structure": "a calculated one from the Alexandria database"}, "ground_state": {"method": "r²SCAN", "program": "dft", "energy_above_hull_meV_per_atom": 42, "magnetic_order": "none"}, "notes_on_the_results": {"notes": ["The plasma frequency is 4.83 eV in the ab plane and 2.32 along c, with a root mean square of 4.17. On their own k-mesh, these sums have 0.46 states per eV and atom at the Fermi level.", "The resistivity times λ is 12.5 × 10⁻¹⁶ Ω m² in the ab plane and 63.7 along c, with a harmonic mean of 17.0."]}, "run_times": {"this_property": ["r²SCAN single point with band energies (10 atoms, 196 k-points, bands at 40 k-points): 35 s on 4 vCPUs (AMD EPYC).", "r²SCAN single point with band energies, 4 runs (10 atoms, 196 k-points): from 17 s (bands at 105 k-points) to 48 s (bands at 320 k-points) on 16 vCPUs (AMD EPYC), summing to 2.0 min.", "BoltzTraP2, band interpolation and Boltzmann transport, 3 runs (10 atoms, 7 bands): from 4 s (40 irreducible k-points) to 7 s (228 irreducible k-points) on 4 vCPUs (AMD EPYC), summing to 16 s.", "Together these used 36 vCPU-minutes."]}}